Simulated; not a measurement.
{"reaction": "Ta(NtBu)(OiPr)3 → Ta(NtBu)H(OiPr)2 + Me2CO", "what": "β-Hydride elimination from OiPr in (tert-butylimido)triisopropoxotantalum, in the gas", "ligands": {"NtBu": "tert-butylimido", "OiPr": "isopropoxo"}, "about": "Each species is calculated as one uncharged molecule in vacuum, in its lowest form found, whatever its form in a real solid, liquid or vapour. Molecules are chosen to fill series, and some have never been made.", "series": ["β-Hydride elimination from OiPr in M(NtBu)(OiPr)3, in the gas", "β-Hydride elimination from X in Ta(NtBu)X3, in the gas", "β-Hydride elimination from OiPr in Ta(OiPr)3Z (Z doubly bound), in the gas"], "method": {"program": "The DFT code, in Gaussian basis sets, with all electrons and scalar relativity (X2C).", "structures": "Shapes, conformers and spins were searched with the learned potential OrbMol-v2. The lowest few of each spin were then relaxed in PBE0-D3(BJ), which also gave the harmonic vibrations. That used x2c-TZVPPall on C and H, and the energies' basis on other atoms.", "energies": "Single points on those structures, each with a search for lower electronic states, in x2c-TZVPPall (quadruple zeta from K on) with added diffuse functions, and with no counterpoise correction. Open shells are unrestricted, and so is a singlet where that lowers it. Each species has the spin that is lowest in ωB97M-V, which is the main method. ωB97M(2) is a double hybrid.", "thermal_terms": "An ideal gas at 1 bar, of rigid rotors with PBE0-D3(BJ)'s unscaled harmonic vibrations. The entropy of modes under about 100 cm⁻¹ is damped by Grimme's formula. Only one conformer counts, so entropies and free energies of floppy molecules are rough. All the methods share these terms, and the spin–orbit shift.", "charges_and_bond_orders": "Intrinsic charges and spin populations come from the DFT code's own form of intrinsic atomic orbitals, and bond orders are Wiberg–Mayer indices in similar orbitals.", "spin_orbit_coupling": "Its shift is that of self-consistent two-component PBE0, in a triple-zeta basis with spin–orbit core potentials on heavy atoms. A light degenerate radical has its first-order lowering instead, and a free F, Cl or Br atom has its hydride's shift plus that lowering (an atom's from the DFT code's built-in PBE atom)."}, "check_against_measurements": "This kind of step is unchecked, as the check had no such case. On 16 measured enthalpies of reductive elimination (of H2, CH4, SiH4 or a halogen, mostly from groups 13 and 14), ωB97M-V is off by a mean of 11 kJ/mol (3.7%), and passes the marks that were set beforehand.", "check_of_the_search": "Of 139 random reactions that were searched again, with 2.5 times the effort and other random starts, 0 of 263 species and 2 of 32 saddles came out over 4 kJ/mol lower. The largest fall in a barrier was 41 kJ/mol (13%). The reaction enthalpies moved by a mean of 0.1 kJ/mol (0.04%). That leaves out 1 whose repeat hadn't ended.", "products_less_reactants": {"enthalpy_at_298_K_kJ_per_mol": {"ωB97M-V": 195.8, "PBE0-D3(BJ)": 200.8, "r²SCAN-D4": 200.4, "ωB97M(2)": 198.0}, "agreement": "The 4 values agree on its sign. They span 5 kJ/mol, or 3% of ωB97M-V's.", "its_parts_kJ_per_mol": {"ωB97M-V electronic energy": 214.8, "spin–orbit shift": -0.5, "PBE0-D3(BJ) zero-point energy": -20.5, "heating to 298 K": 2.0}, "PBE0-D3(BJ)_entropy_at_298_K_J_per_mol_K": 208, "ωB97M-V_Gibbs_energy_at_1_bar_kJ_per_mol": {"298 K": 134, "500 K": 90, "700 K": 47}, "D3(BJ)_dispersion's_part_of_PBE0's_value_kJ_per_mol": 22.4}, "barrier": {"path": "One step, in the reactant's spin, in which a hydrogen moves from the ligand's β carbon to the centre, through a four-membered ring. No other mechanism was searched, and one may be faster.", "search": "It's the lowest found in 48 tries with the learned potential OrbMol-v2, refined in PBE0-D3(BJ). Only the potential's own saddle, which lies close by, was followed downhill to both sides.", "check_against_measurements": "This reaction counts as unchecked, as the check had too few cases like it. A check on 9 measured activation energies (of β-hydride elimination from alkyls of B, Al and Ga, and of the decay of SiH4, Si2H6 and GeH4) missed its marks, as only 5 gave a saddle in PBE0. With ωB97M-V added for such saddles, 9 of the same cases give one, and ωB97M-V is off by a mean of 10 kJ/mol (6.3%), and most on Si2H6, whose saddle lies under its products. Its changes between like molecules are 83% off, and too few are clear for a verdict.", "notes": ["In enthalpy the saddle lies below the separate products, so parting those takes more than this barrier."], "from_the_separate_reactants_to_the_saddle_without_tunnelling": {"enthalpy_at_298_K_kJ_per_mol": {"ωB97M-V": 189.6, "PBE0-D3(BJ)": 191.2, "r²SCAN-D4": 183.7, "ωB97M(2)": 186.5}, "agreement": "The 4 values agree on its sign. They span 8 kJ/mol, or 4% of ωB97M-V's.", "its_parts_kJ_per_mol": {"ωB97M-V electronic energy": 205.8, "spin–orbit shift": 0.0, "PBE0-D3(BJ) zero-point energy": -15.9, "heating to 298 K": -0.3}, "PBE0-D3(BJ)_entropy_at_298_K_J_per_mol_K": 8, "ωB97M-V_Gibbs_energy_at_1_bar_kJ_per_mol": {"298 K": 187, "500 K": 185, "700 K": 183}, "D3(BJ)_dispersion's_part_of_PBE0's_value_kJ_per_mol": 3.1}, "saddle_in_PBE0-D3(BJ)": {"imaginary_wavenumber_cm⁻¹": 198, "breaking": [{"bond": "C–H", "length_Å": 1.875, "order": 0.19}, {"bond": "Ta–O", "length_Å": 2.275, "order": 0.27}], "forming": [{"bond": "Ta–H", "length_Å": 1.835, "order": 0.57}], "moving_hydrogen's_intrinsic_charge_e": -0.26, "centre's_intrinsic_charge_e": 1.43, "atoms_Å": "Ta 0.000 0.000 0.000; C -2.993 1.300 -2.383; C -1.616 1.864 -2.030; C -0.746 1.917 -3.286; C -1.775 3.273 -1.459; N -0.993 1.015 -1.065; H -2.898 0.298 -2.805; H -3.620 1.235 -1.492; H -3.497 1.937 -3.113; H -0.626 0.915 -3.703; H 0.243 2.305 -3.041; H -1.195 2.559 -4.048; H -2.419 3.258 -0.578; H -2.220 3.945 -2.197; H -0.803 3.674 -1.167; C 3.456 -0.689 -0.700; C 2.658 -0.231 0.487; C 3.232 0.890 1.305; O 1.797 -0.987 0.986; H 2.873 -1.378 -1.307; H 3.811 0.147 -1.300; H 4.328 -1.225 -0.310; H 1.526 0.879 -0.514; H 3.596 1.705 0.682; H 2.498 1.253 2.021; H 4.082 0.477 1.860; C -0.645 -3.549 -2.221; C -1.213 -2.259 -1.666; C -2.564 -2.461 -1.009; O -0.299 -1.732 -0.731; H -0.520 -4.280 -1.420; H -1.311 -3.971 -2.977; H 0.330 -3.372 -2.678; H -1.325 -1.534 -2.483; H -2.473 -3.155 -0.170; H -2.948 -1.510 -0.636; H -3.285 -2.868 -1.721; C -2.982 0.752 1.892; C -1.612 1.049 2.468; C -1.300 2.532 2.480; O -0.608 0.356 1.761; H -3.175 -0.322 1.901; H -3.037 1.105 0.861; H -3.760 1.247 2.477; H -1.574 0.672 3.497; H -1.307 2.923 1.461; H -2.039 3.080 3.069; H -0.315 2.711 2.912"}}, "rates": {"method": "Transition-state theory for this one path, with no tunnelling or recrossing. It's capped where the step or its reverse would outrun the collisions of hard spheres 5 Å across. It's the forward rate alone, in the high-pressure limit, so a small molecule at a reactor's pressure can be far slower, and a surface far faster. The rates aren't checked against measurements, and an error of 10 kJ/mol changes one 8-fold at 300 °C. The methods share their entropies, whose error can be tenfold too, and isn't in the spread.", "200 °C": {"log10_of_the_rate_per_s": {"ωB97M-V": -7.5, "PBE0-D3(BJ)": -7.6, "r²SCAN-D4": -6.8, "ωB97M(2)": -7.1}, "spread_across_methods_in_powers_of_ten": 0.8, "in_ωB97M-V": {"set_by": "the saddle", "ΔH_kJ_per_mol": 190, "log10_of_the_prefactor_of_exp(−ΔH/RT)_per_s": 13.5}}, "300 °C": {"log10_of_the_rate_per_s": {"ωB97M-V": -3.7, "PBE0-D3(BJ)": -3.8, "r²SCAN-D4": -3.2, "ωB97M(2)": -3.4}, "spread_across_methods_in_powers_of_ten": 0.7, "in_ωB97M-V": {"set_by": "the saddle", "ΔH_kJ_per_mol": 189, "log10_of_the_prefactor_of_exp(−ΔH/RT)_per_s": 13.6}}, "400 °C": {"log10_of_the_rate_per_s": {"ωB97M-V": -1.0, "PBE0-D3(BJ)": -1.2, "r²SCAN-D4": -0.6, "ωB97M(2)": -0.8}, "spread_across_methods_in_powers_of_ten": 0.6, "in_ωB97M-V": {"set_by": "the saddle", "ΔH_kJ_per_mol": 189, "log10_of_the_prefactor_of_exp(−ΔH/RT)_per_s": 13.7}}}, "species": [{"species": "Ta(NtBu)(OiPr)3", "name": "(tert-butylimido)triisopropoxotantalum", "formula": "C13H30NO3Ta", "spin": "singlet", "starts_relaxed": {"by the learned potential": 56, "by DFT, until clearly higher": 2}, "in_PBE0-D3(BJ)": {"bonds_to_the_centre": [{"ligand": "NtBu", "count": 1, "distances_Å": {"Ta–N": 1.773}, "bond_order": 1.95, "relaxed_force_constant_N_per_m": 753, "ligand's_intrinsic_charge_e": -0.51}, {"ligand": "OiPr", "count": 3, "distances_Å": {"Ta–O": 1.894}, "bond_order": 0.94, "relaxed_force_constant_N_per_m": 394, "ligand's_intrinsic_charge_e": -0.36}], "angles_degrees": {"N–Ta–O": [110], "O–Ta–O": [109]}, "centre's_charge_e": {"intrinsic": 1.6, "Bader": 2.75}, "dipole_moment_D": 0.97, "highest_filled_level_eV": -6.74, "orbital_gap_eV": 6.5, "zero_point_energy_kJ_per_mol": 1106.7, "entropy_at_298_K_J_per_mol_K": 691, "strongest_harmonic_infrared_bands_[cm⁻¹,km/mol]": [[1027, 389], [1172, 763], [1351, 206], [3021, 156], [3131, 379]], "atoms_Å": "Ta 0.000 0.000 0.000; C -1.354 2.300 -2.961; C -1.898 2.063 -1.552; C -1.939 3.391 -0.794; C -3.312 1.488 -1.644; N -1.050 1.141 -0.859; H -0.356 2.739 -2.916; H -1.288 1.357 -3.506; H -2.002 2.979 -3.520; H -0.933 3.801 -0.692; H -2.353 3.247 0.205; H -2.559 4.121 -1.321; H -3.307 0.554 -2.207; H -3.985 2.188 -2.145; H -3.705 1.284 -0.647; C 2.414 2.627 -0.888; C 2.665 1.162 -1.186; C 2.486 0.831 -2.654; O 1.816 0.353 -0.404; H 2.549 2.830 0.175; H 3.100 3.261 -1.452; H 1.390 2.890 -1.161; H 3.690 0.910 -0.888; H 3.178 1.408 -3.270; H 2.668 -0.230 -2.830; H 1.465 1.064 -2.967; C -2.683 -2.483 -0.736; C -1.279 -2.555 -1.304; C -1.217 -2.114 -2.752; O -0.405 -1.777 -0.518; H -3.054 -1.457 -0.787; H -3.363 -3.126 -1.299; H -2.689 -2.803 0.307; H -0.919 -3.588 -1.231; H -1.553 -1.078 -2.839; H -0.194 -2.177 -3.128; H -1.855 -2.741 -3.377; C -2.428 0.823 2.635; C -0.932 0.899 2.862; C -0.422 2.326 2.888; O -0.250 0.164 1.871; H -2.760 -0.217 2.620; H -2.682 1.280 1.677; H -2.967 1.347 3.426; H -0.692 0.419 3.818; H -0.640 2.818 1.937; H -0.899 2.895 3.689; H 0.657 2.343 3.046"}}, {"species": "Ta(NtBu)H(OiPr)2", "name": "(tert-butylimido)hydridodiisopropoxotantalum", "formula": "C10H24NO2Ta", "spin": "singlet", "starts_relaxed": {"by the learned potential": 48, "by DFT, until clearly higher": 2}, "in_PBE0-D3(BJ)": {"bonds_to_the_centre": [{"ligand": "NtBu", "count": 1, "distances_Å": {"Ta–N": 1.765}, "bond_order": 2.02, "relaxed_force_constant_N_per_m": 762, "ligand's_intrinsic_charge_e": -0.44}, {"ligand": "H", "count": 1, "distances_Å": {"Ta–H": 1.781}, "bond_order": 0.82, "relaxed_force_constant_N_per_m": 195, "ligand's_intrinsic_charge_e": -0.3}, {"ligand": "OiPr", "count": 2, "distances_Å": {"Ta–O": 1.882}, "bond_order": 0.99, "relaxed_force_constant_N_per_m": 415, "ligand's_intrinsic_charge_e": -0.33}], "angles_degrees": {"H–Ta–N": [101], "H–Ta–O": [108], "N–Ta–O": [112], "O–Ta–O": [114]}, "centre's_charge_e": {"intrinsic": 1.41, "Bader": 2.56}, "dipole_moment_D": 2.32, "highest_filled_level_eV": -6.85, "orbital_gap_eV": 6.47, "zero_point_energy_kJ_per_mol": 866.7, "entropy_at_298_K_J_per_mol_K": 604, "strongest_harmonic_infrared_bands_[cm⁻¹,km/mol]": [[1030, 263], [1170, 444], [1353, 226], [1848, 214], [3131, 239]], "atoms_Å": "Ta 0.000 0.000 0.000; C 3.634 -1.031 -1.113; C 3.175 0.178 -0.299; C 3.563 1.467 -1.025; C 3.833 0.149 1.080; N 1.752 0.141 -0.152; H 4.720 -1.035 -1.224; H 3.333 -1.958 -0.620; H 3.187 -1.012 -2.109; H 3.095 1.503 -2.010; H 3.225 2.334 -0.457; H 4.646 1.530 -1.151; H 3.579 -0.775 1.604; H 4.920 0.207 0.994; H 3.486 0.991 1.681; H -0.455 1.694 0.308; C 0.041 -2.336 -2.938; C -0.607 -0.967 -2.935; C 0.212 0.064 -3.684; O -0.819 -0.547 -1.603; H 0.160 -2.705 -3.958; H -0.567 -3.050 -2.381; H 1.028 -2.282 -2.473; H -1.600 -1.041 -3.394; H 1.197 0.164 -3.223; H -0.280 1.037 -3.659; H 0.343 -0.232 -4.727; C 0.674 -0.866 3.575; C -0.042 -1.774 2.597; C 0.837 -2.907 2.110; O -0.508 -1.023 1.495; H 0.991 -1.423 4.458; H 1.557 -0.430 3.103; H 0.018 -0.055 3.895; H -0.932 -2.195 3.081; H 1.720 -2.503 1.608; H 0.296 -3.539 1.404; H 1.166 -3.527 2.946"}}, {"species": "Me2CO", "name": "acetone", "formula": "C3H6O", "smiles": "CC(C)=O", "spin": "singlet"}], "run_times": ["search over shapes, conformers and spins, with the learned potential OrbMol-v2, 3 runs (10 to 48 atoms): 17 to 1,021 s each on 4 vCPUs (AMD EPYC, Intel Xeon).", "PBE0-D3(BJ) relaxations and vibrations, in the DFT code (48 atoms): 880 s on 32 vCPUs (AMD EPYC).", "single points in four functionals, with PBE0's charges and bond orders, in the DFT code, 2 runs (48 atoms): 358 to 366 s each on 32 vCPUs (AMD EPYC).", "PBE0-D3(BJ) relaxations and vibrations, in the DFT code (38 atoms): 822 s on 16 vCPUs (AMD EPYC).", "single points in four functionals, with PBE0's charges and bond orders, in the DFT code (38 atoms): 286 s on 16 vCPUs (AMD EPYC).", "PBE0-D3(BJ) relaxations and vibrations, in the DFT code (10 atoms): 15 s on 4 vCPUs (AMD EPYC).", "single points in four functionals, with PBE0's charges and bond orders, in the DFT code (10 atoms): 29 s on 4 vCPUs (AMD EPYC).", "PBE0 single points without and with spin–orbit coupling, in the DFT code, 3 runs (38 to 48 atoms): 50 to 132 s each on 16 vCPUs (AMD EPYC, Intel Xeon).", "PBE0 single points without and with spin–orbit coupling, in the DFT code (10 atoms): 5 s on 4 vCPUs (AMD EPYC).", "search for the saddle point, with the learned potential OrbMol-v2 (48 atoms): 2,876 s on 4 vCPUs (AMD EPYC).", "PBE0-D3(BJ) saddle search and vibrations, in the DFT code (48 atoms): 600 s on 32 vCPUs (AMD EPYC)."]}